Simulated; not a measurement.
{"formula": "La2Pd3PtIn2", "space_group": "P3m1", "property": "orbital make-up of the electronic states", "method": {"name": "r²SCAN, with Löwdin's projections of the states", "program": "our DFT code", "known_error": "In our tests on 61 crystals, our DFT code and VASP agreed within 0.05 eV on a centre and 1 point on a share nine times in ten, but another choice of orbitals often changes a share by 10 to 60% of itself, and typically moves a centre by 0.1 eV, or by 0.3 for an early metal's d and 0.7 for a metal's p."}, "notes": ["Our DFT code projects the states on free atoms' orbitals, made orthogonal by Löwdin's method, and our own script averages over energy, so counts and shares are approximate.", "A shell's centre is the mean energy of the middle 80% of its filled states, over all its element's atoms, and its marks are the means around their 10% and 90% points. Its count includes its share of the bonds, so a formally empty shell has one too.", "Energies are from the Fermi level, and states are counted down to −12 eV, or −17 for La 5d, In 5s and In 5p. A shell may have gaps between its marks, so its centre is a mean and needn't be a level. Weight in a distant band can pull a mark far out, and the centre too.", "Densities of states are of both spins, and are converged to about 5%, except beside narrow peaks and in dips. Those at the Fermi level are averaged over about 0.1 eV, so beside a steep edge they take in its tail.", "The rest of the states lies in shells that aren't named, such as most elements' outer s, or in no orbital, as between the atoms. Most metals' empty p shells aren't projected on, so their neighbours' counts and shares take in part of that weight.", "The d shell of La is wide enough to take in part of the neighbours' states, so its weight in the filled states and at the Fermi level can be too high.", "The f shell of La is empty in the free atom, so its count is mixed in from other states, and its weight in the filled states and at the Fermi level depends much on the projection.", "These states are calculated without spin–orbit coupling, which would split In 5p and Pt 5d."], "values": {"filled_shells": {"La 5d": {"electrons_per_atom": 2.1, "centre_eV": -2.57, "lower_mark_eV": -5.6, "upper_mark_eV": -0.4}, "La 4f": {"electrons_per_atom": 0.2, "centre_eV": -2.37, "lower_mark_eV": -4.2, "upper_mark_eV": -0.3}, "Pd 4d": {"electrons_per_atom": 9.3, "centre_eV": -3.11, "lower_mark_eV": -4.2, "upper_mark_eV": -2.1}, "Pt 5d": {"electrons_per_atom": 9.0, "centre_eV": -3.26, "lower_mark_eV": -4.4, "upper_mark_eV": -2.1}, "In 5s": {"electrons_per_atom": 1.2, "centre_eV": -6.02, "lower_mark_eV": -7.4, "upper_mark_eV": -1.6}, "In 5p": {"electrons_per_atom": 2.0, "centre_eV": -2.76, "lower_mark_eV": -4.8, "upper_mark_eV": -0.4}}, "states_at_the_fermi_level_per_eV_per_atom": 0.46, "mean_states_per_eV_per_atom_in_ranges_from_the_fermi_level": {"−1.5 to 0 eV": 0.44, "−0.3 to 0 eV": 0.43, "0 to 0.3 eV": 0.53, "0 to 1.5 eV": 0.61}, "shares_at_the_fermi_level_percent": {"In 5p": 33, "La 5d": 30, "Pd 4d": 12, "Pt 5d": 5, "La 4f": 4, "In 5s": 2, "the rest": 15}, "states_at_the_fermi_level_per_eV_per_atom_of_its_element": {"La 5d": 0.55, "La 4f": 0.07, "Pd 4d": 0.15, "Pt 5d": 0.17, "In 5s": 0.044, "In 5p": 0.61}}, "structure": {"cell": {"a": 4.653, "c": 9.42}, "sites": [["La", "1a", 0, 0, 0], ["La", "1b", "1/3", "2/3", 0.4929], ["Pd", "1a", 0, 0, 0.3301], ["Pd", "1a", 0, 0, 0.6689], ["Pd", "1b", "1/3", "2/3", 0.8168], ["Pt", "1b", "1/3", "2/3", 0.1668], ["In", "1c", "2/3", "1/3", 0.2441], ["In", "1c", "2/3", "1/3", 0.7445]], "relaxed_in": "r²SCAN", "starting_structure": "a calculated one from the Open Quantum Materials Database"}, "ground_state": {"method": "r²SCAN", "program": "our DFT code", "energy_above_hull_meV_per_atom": 18, "magnetic_order": "none"}, "notes_on_the_results": {"notes": ["Within 1.5 eV of the Fermi level the density of states, per eV and atom and averaged over about 0.1 eV, is highest (0.85) at +1.05 eV. It stays above half of that from −0.13 to +1.28 eV. Within 1.5 eV of the Fermi level it is lowest (0.28) at the upper end of that range."]}, "run_times": {"this_property": ["Our DFT code, r²SCAN single point with density of states (8 atoms, 324 k-points, 1,792-point k-mesh for the density of states): 30 s on 16 vCPUs (AMD EPYC)."]}}